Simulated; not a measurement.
{"formula": "Sr2In3Ge2", "space_group": "C2/m", "property": "orbital make-up of the electronic states", "method": {"name": "r²SCAN, with Löwdin's projections of the states", "program": "our DFT code", "known_error": "In our tests on 61 crystals, our DFT code and VASP agreed within 0.05 eV on a centre and 1 point on a share nine times in ten, but another choice of orbitals often changes a share by 10 to 60% of itself, and typically moves a centre by 0.1 eV, or by 0.3 for an early metal's d and 0.7 for a metal's p."}, "notes": ["Our DFT code projects the states on free atoms' orbitals, made orthogonal by Löwdin's method, and our own script averages over energy, so counts and shares are approximate.", "A shell's centre is the mean energy of the middle 80% of its filled states, over all its element's atoms, and its marks are the means around their 10% and 90% points. Its count includes its share of the bonds, so a formally empty shell has one too.", "Energies are from the Fermi level, and states are counted down to −17 eV. A shell may have gaps between its marks, so its centre is a mean and needn't be a level. Weight in a distant band can pull a mark far out, and the centre too.", "Densities of states are of both spins, and are converged to about 5%, except beside narrow peaks and in dips. Those at the Fermi level are averaged over about 0.1 eV, so beside a steep edge they take in its tail.", "The rest of the states lies in shells that aren't named, such as most elements' outer s, or in no orbital, as between the atoms. Most metals' empty p shells aren't projected on, so their neighbours' counts and shares take in part of that weight.", "The empty d shell of Sr is projected on for the shares, and not for the counts.", "The d shell of Sr is wide enough to take in part of the neighbours' states, so its weight at the Fermi level can be too high.", "These states are calculated without spin–orbit coupling, which would split In 5p."], "values": {"filled_shells": {"In 5s": {"electrons_per_atom": 1.4, "centre_eV": -4.85, "lower_mark_eV": -8.0, "upper_mark_eV": -1.1}, "In 5p": {"electrons_per_atom": 2.0, "centre_eV": -2.74, "lower_mark_eV": -7.6, "upper_mark_eV": -0.5}, "Ge 4s": {"electrons_per_atom": 1.5, "centre_eV": -8.24, "lower_mark_eV": -10.1, "upper_mark_eV": -3.7}, "Ge 4p": {"electrons_per_atom": 3.2, "centre_eV": -2.4, "lower_mark_eV": -6.2, "upper_mark_eV": -0.5}}, "states_at_the_fermi_level_per_eV_per_atom": 0.43, "mean_states_per_eV_per_atom_in_ranges_from_the_fermi_level": {"−1.5 to 0 eV": 0.47, "−0.3 to 0 eV": 0.51, "0 to 0.3 eV": 0.36, "0 to 1.5 eV": 0.4}, "shares_at_the_fermi_level_percent": {"Ge 4p": 28, "In 5p": 27, "Sr 4d": 27, "In 5s": 11, "Ge 4s": 2, "the rest": 5}, "states_at_the_fermi_level_per_eV_per_atom_of_its_element": {"Sr 4d": 0.4, "In 5s": 0.11, "In 5p": 0.27, "Ge 4s": 0.036, "Ge 4p": 0.41}}, "structure": {"cell": {"a": 11.289, "b": 4.558, "c": 7.456, "beta": 100.38}, "sites": [["Sr", "4i", 0.376, 0, 0.6696], ["In", "2a", 0, 0, 0], ["In", "4i", 0.3138, 0, 0.1374], ["Ge", "4i", 0.0877, 0, 0.6291]], "relaxed_in": "r²SCAN", "starting_structure": "a calculated one from the Alexandria database"}, "ground_state": {"method": "r²SCAN", "program": "our DFT code", "energy_above_hull_meV_per_atom": 88, "magnetic_order": "none"}, "notes_on_the_results": {"notes": ["Within 1.5 eV of the Fermi level the density of states, per eV and atom and averaged over about 0.1 eV, is highest (0.59) at −0.30 eV. Within 1.5 eV of the Fermi level it is lowest (0.34) at +0.25 eV."]}, "run_times": {"this_property": ["Our DFT code, r²SCAN single point with density of states, 2 runs (7 atoms, 405 k-points, 2,304-point k-mesh for the density of states): 33 s each on 16 vCPUs (AMD EPYC).", "Of these, the runs added for the analysis of the shells (methods run: r²SCAN) used 8.8 vCPU-minutes.", "Of these, the runs added for the analysis of the Fermi level (methods run: r²SCAN) used 8.8 vCPU-minutes.", "A calculation may also rest on runs that weren't added for it."]}}